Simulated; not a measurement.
{"formula": "Sr2CrSbO6", "space_group": "C2/m", "property": "lattice thermal conductivity", "of": {"temperature_K": 300}, "method": {"name": "harmonic phonons by finite displacements in r²SCAN+U", "program": "Our DFT code for the forces and phonopy 4.13 for the interpolation, with our own scripts for the force constants and sums", "known_error": "In our tests of r²SCAN, 11 of 136 crystals with a measured structure had an imaginary mode, and in 7 crystals whose lowest mode was at 20i to 73i cm⁻¹, VASP's lay within 9 cm⁻¹ of it."}, "notes": ["Its magnetic state has less symmetry than its space group, as has any distortion that comes with it, which can split modes, and where it makes two kinds of one named point, the softer is listed.", "Wavevectors q are in the reciprocal axes of the conventional cell.", "The values leave out spin–orbit coupling.", "The remaining notes are on the crystal's structure and ground state.", "In our tests on oxides, the gap in r²SCAN with a U missed measured ones by 0.5 eV on average, and was about as often too wide as too narrow.", "r²SCAN+U can choose the wrong magnetic order, or give one to a crystal that really has none."], "caution": "Some of these results are doubtful; see the notes after them.", "values": {"conductivity_W_per_m_K": null}, "structure": {"cell": {"a": 9.649, "b": 5.564, "c": 5.608, "beta": 125.55}, "sites": [["Sr", "4i", 0.2503, 0, 0.7477], ["Cr", "2a", 0, 0, 0], ["Sb", "2d", 0, 0.5, 0.5], ["O", "4i", 0.2514, 0, 0.1993], ["O", "8j", 0.0275, 0.251, 0.2793]], "relaxed_in": "r²SCAN+U (U = 1 eV on Cr)", "starting_structure": "a calculated one from the Materials Project"}, "ground_state": {"method": "r²SCAN+U", "program": "our DFT code", "energy_above_hull_meV_per_atom": 0, "magnetic_order": "antiferromagnetic"}, "notes_on_the_results": {"notes": ["No conductivity was calculated, since the Boltzmann equation needs every phonon to be real.", "There are imaginary modes at 1 of the 8 wavevectors that were calculated. The lowest calculated mode is 20i cm⁻¹ at the zone-boundary point q = (1, 0, 0). It has 62% of its kinetic energy on O and 38% on Sr. O moves furthest. So the crystal would probably distort at 0 K, unless zero-point motion prevents it. Heat can make such a structure stable, which harmonic phonons can't show."]}, "run_times": {"this_property": ["Our DFT code, r²SCAN+U single point, 151 runs (spin-polarised): from 17 s (20 atoms, 108 k-points) to 2.0 min (40 atoms, 54 k-points) on 16 vCPUs (AMD EPYC), summing to 1.7 h.", "Our DFT code, PBEsol+U single point (20 atoms, 36 k-points, spin-polarised): 16 s on 4 vCPUs (AMD EPYC).", "Our DFT code, PBEsol+U single point (20 atoms, 150 k-points, spin-polarised): 13 s on 16 vCPUs (AMD EPYC).", "Our DFT code, PBEsol+U relaxation (20 atoms, 36 k-points, spin-polarised, 6 steps): 11 s on 16 vCPUs (AMD EPYC).", "Our DFT code, PBEsol+U single point with band energies, 2 runs (20 atoms, 150 k-points, spin-polarised): 18 s (bands at 29 k-points) and 30 s (bands at 143 k-points) on 16 vCPUs (AMD EPYC).", "Our DFT code, PBEsol+U DFPT permittivity and Born charges with their ground state (20 atoms, 64 k-points, 64-point k-mesh for the field's response in a reduced basis, spin-polarised): 4.0 min on 16 vCPUs (AMD EPYC).", "phonopy, phonon spectrum and thermal properties from given force constants (10 atoms): 5 s on 4 vCPUs (AMD EPYC).", "phonopy, phonon density of states from given force constants (10 atoms): 3 s on 4 vCPUs (AMD EPYC).", "Together these used 29 vCPU-hours."]}}